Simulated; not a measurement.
{"formula": "C13H11AgClN3", "space_group": "P-1", "property": "effective masses", "method": {"name": "r²SCAN+rVV10 without spin–orbit coupling or phonons, as the bare bands' conductivity masses, averaged over each edge's carriers at 300 K", "program": "The DFT code and BoltzTraP2 26.3.1"}, "notes": ["A carrier's mass is the harmonic mean over directions.", "The distance to the next band is the least at one k-point, among the states within 0.1 eV of the edge.", "A density-of-states mass gives the effective density of states at 300 K, and can lie under the conductivity mass where a band isn't parabolic.", "Coordinates of k are in the reciprocal axes of the conventional cell.", "The remaining notes are on the crystal's structure and ground state.", "r²SCAN+rVV10 puts Cu's and Ag's filled d levels too high, so such a compound's gap is typically 0.6 to 1.1 eV too narrow, and can close."], "caution": "The crystal's structure or ground state is in some doubt; see the notes after the results.", "structure": {"cell": {"a": 7.319, "b": 8.739, "c": 9.908, "alpha": 80.03, "beta": 72.56, "gamma": 86.67}, "sites": [["Ag", "2i", 0.1154, 0.1346, 0.099], ["C", "2i", 0.0057, 0.7478, 0.4772], ["C", "2i", 0.0985, 0.2063, 0.2911], ["C", "2i", 0.1412, 0.7612, 0.3398], ["C", "2i", 0.1733, 0.3163, 0.4627], ["C", "2i", 0.2173, 0.8899, 0.5588], ["C", "2i", 0.2385, 0.6157, 0.9737], ["C", "2i", 0.2872, 0.3937, 0.5319], ["C", "2i", 0.3076, 0.8382, 0.3145], ["C", "2i", 0.3354, 0.7539, 0.9533], ["C", "2i", 0.3449, 0.9031, 0.4263], ["C", "2i", 0.3241, 0.5038, 0.8905], ["C", "2i", 0.4151, 0.323, 0.2219], ["C", "2i", 0.4981, 0.4657, 0.2098], ["N", "2i", 0.0471, 0.8134, 0.5848], ["N", "2i", 0.2319, 0.2853, 0.3229], ["N", "2i", 0.5059, 0.7853, 0.8568], ["H", "2i", 0.1066, 0.7126, 0.2573], ["H", "2i", 0.0996, 0.5969, 0.0533], ["H", "2i", 0.231, 0.3603, 0.6478], ["H", "2i", 0.2722, 0.8453, 0.0146], ["H", "2i", 0.2326, 0.9371, 0.6491], ["H", "2i", 0.2825, 0.5204, 0.5054], ["H", "2i", 0.2566, 0.3926, 0.9036], ["H", "2i", 0.4251, 0.5519, 0.2735], ["H", "2i", 0.4145, 0.8529, 0.2104], ["H", "2i", 0.4371, 0.3569, 0.5006], ["H", "2i", 0.4776, 0.9643, 0.4034], ["Cl", "2i", 0.1717, 0.1176, 0.8517]], "relaxed_in": "r²SCAN+rVV10", "starting_structure": "a measured one from the Crystallography Open Database"}, "values": {"electron_mass_mₑ": 7.3, "electron_masses_by_direction_mₑ": {"at 15° from [10−1]": 3.4, "at 5° from [101]": 13, "at 7° from b": 25}, "electron_density_of_states_mass_mₑ": 6.4, "effective_density_of_conduction_states_at_300_K_per_cm3": 4.1e+20, "conduction_bottom_at": "Γ", "distance_to_the_next_conduction_band_eV": 0.02, "hole_mass_mₑ": 9.5, "hole_masses_by_direction_mₑ": {"at 4° from [110]": 4.8, "at 19° from [1−10]": 14, "at 13° from the normal to the ab plane": 30}, "hole_density_of_states_mass_mₑ": 7.2, "effective_density_of_valence_states_at_300_K_per_cm3": 4.8e+20, "valence_top_at": "zone-boundary point k = (0.5, 0, 0)", "distance_to_the_next_valence_band_eV": 0.14}, "ground_state": {"method": "r²SCAN+rVV10", "program": "dft", "energy_above_hull_meV_per_atom": 255, "magnetic_order": "none"}, "notes_on_the_results": {"notes": ["The remaining notes are on the crystal's structure and ground state.", "The crystal's relaxation moved far from the starting structure.", "Its volume ends 6% smaller than in the measured structure from which it began. The calculation leaves out thermal and zero-point expansion."], "on_the_method": {"known_error": "We have no test on crystals of molecules or on bands as narrow as its electrons' and holes', whose masses depend strongly on the functional, and whose real carriers often hop as small polarons."}}, "run_times": {"this_property": ["r²SCAN+rVV10 single point with band energies, 4 runs (58 atoms, 18 k-points): from 11 s (bands at 50 k-points) to 76 s (bands at 297 k-points) on 16 vCPUs, summing to 3.4 min.", "BoltzTraP2, band interpolation and Boltzmann transport (58 atoms, 7 bands, 307 irreducible k-points): 3 s on 4 vCPUs (Intel Xeon).", "Together these used 54 vCPU-minutes."]}}